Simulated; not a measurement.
{"material": "amorphous Si₆₆La₂₉P₅ oxide", "family": "silicate glasses and oxynitrides", "design": {"base": "Si", "second": "P", "second_percent": 5, "third": "La", "third_percent": 29, "fourth": null, "fourth_percent": 0, "nitrogen": 0}, "nominal_atomic_percent": {"La": 10.07, "O": 65.28, "P": 1.74, "Si": 22.92}, "method": "One cell of this glass, which learned potentials quenched from the melt and DFT then relaxed. One cell's values scatter about the glass's. Springs kept the hot anions from pairing. So fast a quench leaves more disorder than a real glass has, and the composition may really crystallise or unmix. VASP then calculated the cells in r²SCAN+rVV10 at one k-point, without spin. A cell counts as relaxed if no force is over 0.15 eV/Å. A learned potential proposes how the ions follow a strain or a field, and directions in which it slides are pinned. That can leave one cell's modulus a fifth too high. The moduli are Voigt's averages, an upper bound. Neighbours are counted within 1.32 times the cation's usual distance to its three nearest anions, and their means are over the cations. The mean bond length averages each kind of bond's median. The formation energy is from the elements' crystals and molecules, whose runs had their own cutoff and k-meshes, with no correction. The electrons' responses are plain r²SCAN's. The spectrum is of independent electrons on a finer mesh, with the empty bands raised by HSE06's shift. Tauc's line is fitted where α is 30,000 to 200,000 per cm, and no gap is given where it ends well below the cells' lowest transitions. The index is at 633 nm, from ε∞ in a finite field, with that spectrum's dispersion.", "check_against_measurements": {"summary": "Against measurements on dense films and bulk glasses of oxides and oxynitrides, this method's mean error, and its root-mean-square error in a change, were: density 1% low and 5% (45 cases); Young's modulus 18% low and 21% (29 cases); index 1% high and 3% (34 cases); dielectric constant κ 3% low and 37% (76 cases); Tauc gap 13% low and 23% (31 cases, and 1 with no value). Over amorphous materials of all sorts, they were 1% high and 2% for 50 bond lengths, and 1% high and 13% for 53 coordination numbers. No formation energy or thermal conductivity was compared.", "properties": {"density": {"bar": "met", "least_change_taken_as_resolved": "12%"}, "Young's modulus": {"bar": "missed, with an error in a change of 21% (23% among films), against a bar of 11% and 64% for predicting no change", "least_change_taken_as_resolved": "26%"}, "refractive index": {"bar": "missed, with an error in a change of 4.1% among films, against a bar of 3.5% and 19% for predicting no change", "least_change_taken_as_resolved": "7%"}, "dielectric constant κ": {"bar": "missed, with an error in a change of 37% (45% among films), against a bar of 15% and 90% for predicting no change", "least_change_taken_as_resolved": "57%"}, "Tauc gap": {"bar": "missed, with an error in a change of 23%, against a bar of 9% and 39% for predicting no change", "least_change_taken_as_resolved": "26%"}, "mean bond length": {"bar": "missed, with an error in a change of 2.7% among films, against a bar of 2% and 22% for predicting no change", "least_change_taken_as_resolved": "4%"}, "mean coordination number": {"bar": "missed, with an error in a change of 13% (15% among films), against a bar of 10% and 69% for predicting no change", "least_change_taken_as_resolved": "17%"}}}, "atoms_in_the_cell": {"La": 11, "O": 67, "P": 1, "Si": 24}, "density_g_per_cm3": 3.721, "youngs_modulus_gpa": 62.112, "mean_coordination": 4.917, "mean_bond_length_angstrom": 1.989, "formation_energy_ev_per_atom": -3.208, "static_dielectric_constant": 9.487, "refractive_index": 1.679, "tauc_gap_ev": 6.538, "bulk_modulus_gpa": 44.056, "shear_modulus_gpa": 24.55, "electronic_dielectric_constant": 2.778, "hse06_gap_between_levels_at_gamma_ev": 5.787, "failures": [], "structure_from_the_learned_potential": {"cubic_cell_side_angstrom": 11.409, "positions_angstrom": {"La": [[4.291, 3.955, 10.915], [3.882, 2.42, 7.527], [7.732, 10.026, 1.727], [2.47, 5.944, 2.906], [9.014, 5.408, 5.977], [6.333, 6.67, 1.488], [6.968, 0.864, 9.581], [8.964, 2.042, 3.963], [3.422, 9.36, 5.466], [8.78, 5.355, 9.803], [5.658, 4.019, 4.141]], "O": [[6.582, 10.734, 5.671], [8.184, 6.955, 0.001], [5.885, 3.051, 8.825], [8.644, 1.351, 8.128], [5.053, 0.417, 8.149], [5.735, 5.608, 9.037], [9.732, 2.043, 1.905], [3.7, 6.926, 8.217], [1.453, 10.456, 6.198], [11.231, 6.42, 3.81], [0.342, 4.404, 2.377], [10.69, 6.84, 10.91], [2.663, 0.591, 3.129], [10.517, 3.047, 8.815], [3.961, 9.472, 7.583], [10.905, 7.395, 6.104], [2.429, 4.072, 1.026], [5.823, 2.334, 0.221], [9.107, 11.005, 3.386], [7.711, 9.874, 7.846], [1.176, 10.465, 1.677], [0.073, 3.594, 11.23], [9.703, 5.982, 1.714], [11.087, 0.347, 4.74], [11.243, 1.134, 7.191], [6.551, 4.775, 0.096], [8.521, 7.614, 8.758], [9.613, 3.015, 6.229], [7.164, 3.442, 2.352], [4.35, 0.575, 5.068], [9.722, 8.712, 1.342], [5.762, 8.91, 0.969], [1.846, 7.69, 4.732], [7.573, 9.568, 10.218], [8.046, 0.514, 0.362], [0.96, 1.89, 1.691], [1.739, 6.445, 9.952], [1.952, 1.527, 5.602], [7.486, 8.231, 5.808], [4.885, 10.102, 10.088], [1.191, 1.684, 9.79], [3.539, 2.996, 4.198], [4.599, 5.469, 2.487], [3.249, 9.299, 0.57], [5.246, 4.203, 6.642], [6.111, 11.189, 3.117], [2.696, 11.124, 9.208], [1.642, 7.718, 1.841], [2.742, 0.645, 0.378], [10.988, 9.108, 4.129], [6.97, 5.917, 4.789], [7.713, 4.705, 7.748], [3.029, 4.415, 8.77], [6.136, 8.17, 8.569], [8.376, 3.022, 11.291], [9.545, 4.42, 3.879], [7.24, 7.977, 3.195], [0.129, 7.986, 8.649], [4.683, 7.451, 10.612], [3.69, 2.027, 9.834], [9.261, 10.194, 5.825], [6.658, 1.858, 4.775], [5.014, 7.796, 4.71], [0.935, 8.874, 10.971], [10.294, 5.725, 7.968], [10.288, 1.292, 10.793], [1.417, 6.07, 7.346]], "P": [[7.574, 8.759, 8.96]], "Si": [[4.643, 9.011, 11.269], [6.966, 3.335, 0.756], [10.127, 10.437, 4.46], [6.156, 4.387, 7.962], [0.732, 0.44, 6.021], [5.987, 0.394, 4.557], [1.849, 0.535, 1.725], [1.701, 9.066, 0.986], [0.544, 7.559, 10.157], [3.106, 1.482, 4.409], [10.47, 5.277, 2.918], [4.153, 10.583, 8.679], [6.591, 7.511, 4.605], [9.929, 2.1, 7.532], [2.472, 5.898, 8.566], [11.388, 6.815, 7.547], [11.226, 2.411, 10.124], [9.16, 1.655, 0.492], [0.252, 7.754, 4.676], [7.756, 9.775, 6.213], [9.608, 7.296, 0.707], [2.564, 0.967, 10.218], [0.965, 3.443, 1.194], [5.059, 7.081, 9.056]]}}, "structure_relaxed_by_dft": {"cubic_cell_side_angstrom": 11.382, "positions_angstrom": {"La": [[4.104, 4.185, 10.868], [3.901, 2.296, 7.631], [7.612, 9.992, 1.694], [2.458, 5.856, 2.908], [9.048, 5.422, 5.923], [6.638, 6.466, 1.746], [7.244, 0.868, 9.454], [9.172, 2.005, 4.021], [3.449, 9.347, 5.38], [8.697, 5.437, 9.743], [5.632, 3.967, 4.081]], "O": [[6.671, 10.839, 5.697], [8.244, 6.955, 0.018], [5.86, 3.047, 8.851], [8.737, 1.387, 7.854], [5.192, 0.385, 8.49], [5.796, 5.656, 8.744], [9.669, 2.17, 1.86], [3.709, 7.017, 8.061], [1.471, 10.359, 6.13], [11.153, 6.288, 3.955], [0.255, 4.276, 2.431], [10.756, 6.867, 10.893], [2.795, 0.519, 3.149], [10.644, 2.977, 8.785], [4.097, 9.607, 7.47], [10.866, 7.507, 6.097], [2.329, 4.071, 1.06], [5.489, 2.617, 0.439], [9.068, 10.994, 3.354], [7.724, 9.94, 7.875], [1.269, 10.321, 1.787], [0.02, 3.418, 11.257], [9.727, 6.075, 1.764], [11.098, 0.293, 4.687], [11.355, 1.111, 7.143], [6.43, 4.956, 11.265], [8.509, 7.712, 8.815], [9.877, 3.107, 6.154], [7.089, 3.931, 2.212], [4.474, 0.802, 5.114], [9.7, 8.8, 1.275], [5.856, 8.574, 0.897], [1.842, 7.674, 4.652], [7.545, 9.707, 10.232], [7.75, 0.664, 0.537], [1.034, 1.769, 1.728], [1.792, 6.417, 9.84], [2.007, 1.487, 5.547], [7.42, 8.237, 5.937], [4.567, 9.803, 10.193], [0.895, 1.205, 10.094], [3.456, 3.063, 4.033], [4.584, 5.507, 2.466], [3.313, 8.841, 0.955], [5.311, 3.989, 6.54], [5.922, 10.969, 3.166], [2.745, 11.225, 9.064], [1.297, 7.528, 1.854], [2.826, 0.439, 0.38], [10.928, 9.032, 4.012], [6.96, 5.942, 4.717], [7.765, 4.563, 7.656], [3.099, 4.48, 8.556], [6.118, 8.252, 8.677], [8.146, 3.103, 11.242], [9.386, 4.414, 3.823], [7.306, 8.116, 3.32], [0.179, 8.044, 8.641], [4.556, 7.196, 10.523], [3.278, 2.229, 9.876], [9.285, 10.123, 5.791], [6.828, 1.831, 4.461], [5.015, 7.791, 4.749], [1.134, 8.851, 10.941], [10.253, 5.806, 7.949], [9.842, 1.33, 10.664], [1.39, 6.137, 7.241]], "P": [[7.55, 8.842, 9.005]], "Si": [[4.574, 8.668, 11.349], [6.755, 3.558, 0.675], [10.102, 10.366, 4.392], [6.187, 4.298, 7.868], [0.801, 0.39, 5.954], [6.035, 0.405, 4.503], [1.956, 0.416, 1.752], [1.685, 8.882, 1.099], [0.64, 7.565, 10.122], [3.161, 1.534, 4.365], [10.415, 5.24, 2.932], [4.192, 10.507, 8.762], [6.596, 7.556, 4.669], [10.091, 2.139, 7.44], [2.502, 5.95, 8.403], [11.351, 6.897, 7.523], [11.081, 2.245, 10.164], [8.906, 1.767, 0.546], [0.244, 7.721, 4.64], [7.774, 9.796, 6.238], [9.675, 7.351, 0.694], [2.462, 0.906, 10.251], [0.915, 3.331, 1.247], [5.052, 7.069, 8.959]]}}, "run_times": ["melt and quench on the learned potential PET-MAD-S 1.6 (with VASP's single points, to correct its pressure), 6 runs (101 to 103 atoms): 6,015 to 8,345 s each on 4 vCPUs (AMD EPYC).", "r²SCAN+rVV10 relaxation in VASP, 6 runs (101 to 103 atoms): 482 to 2,238 s each on 16 vCPUs (AMD EPYC, Intel Xeon).", "r²SCAN response to a field in VASP, 4 runs (101 to 103 atoms): 1,667 to 2,395 s each on 16 vCPUs (AMD EPYC).", "r²SCAN response to a field in VASP (again, by damped steps, as the Born charges had missed their sum rule), 3 runs (101 atoms): 2,542 to 3,536 s each on 16 vCPUs (AMD EPYC).", "r²SCAN+rVV10 force constants in VASP, 4 runs (101 to 103 atoms): 726 to 1,061 s each on 16 vCPUs (AMD EPYC, Intel Xeon).", "r²SCAN+rVV10 elastic constants in VASP, with no result, 2 runs: 1,234 to 1,303 s each on 16 vCPUs (AMD EPYC, Intel Xeon).", "HSE06 levels in VASP, 4 runs (101 to 103 atoms): 202 to 651 s each on 16 vCPUs (AMD EPYC, Intel Xeon).", "r²SCAN optical spectrum in VASP, 4 runs (101 to 103 atoms): 839 to 1,966 s each on 16 vCPUs (AMD EPYC).", "r²SCAN+rVV10 elastic constants in VASP, 4 runs (101 to 103 atoms): 1,314 to 1,763 s each on 16 vCPUs (AMD EPYC, Intel Xeon)."]}